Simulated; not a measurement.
{"formula": "C8H4Br6", "space_group": "P2_1/c", "property": "band gap", "method": {"name": "HSE06, without phonons or spin–orbit coupling, but for the values that name the coupling", "program": "dft", "known_error": "In our tests on crystals of molecules or rare-gas atoms, HSE06's gap was 2 to 4.6 eV narrower than our G₀W₀'s and 3.8 narrower than one measured band gap, though 0.3 above one edge of absorption."}, "notes": ["Coordinates of k are in the reciprocal axes of the conventional cell."], "values": {"band_gap_eV": 4.1, "gap_type": "direct", "valence_top_at": "zone-boundary point k = (0.5, 0, 0)", "conduction_bottom_at": "zone-boundary point k = (0.5, 0, 0)", "least_direct_gap_eV": 4.1, "band_gap_with_spin_orbit_eV": 4.08}, "structure": {"cell": {"a": 6.263, "b": 9.756, "c": 11.205, "beta": 119.5}, "sites": [["C", "4e", 0.0505, 0.0981, 0.1023], ["C", "4e", 0.1146, 0.2049, 0.2113], ["C", "4e", 0.1863, 0.5472, 0.4775], ["C", "4e", 0.2353, 0.0499, 0.078], ["H", "4e", 0.3341, 0.5839, 0.4624], ["H", "4e", 0.4207, 0.088, 0.1389], ["Br", "4e", 0.1479, 0.7515, 0.7491], ["Br", "4e", 0.204, 0.1231, 0.6548], ["Br", "4e", 0.4005, 0.1449, 0.3847]], "relaxed_in": "r²SCAN+rVV10", "starting_structure": "a measured one from the Crystallography Open Database"}, "ground_state": {"method": "r²SCAN+rVV10", "program": "dft", "energy_above_hull_meV_per_atom": 214, "band_gap_eV": 3.18, "magnetic_order": "none"}, "notes_on_the_results": {"notes": ["The valence bands are as high at a point near k = (0.4, 0, −0.18), to within 0.01 eV.", "The gap with spin–orbit coupling is HSE06's, less the 0.02 eV that the coupling takes from the gap in r²SCAN on this structure."]}, "run_times": {"this_property": ["HSE06 single point with band energies (36 atoms, 12 k-points, bands at 7 k-points): 38 s on 16 vCPUs (Intel Xeon).", "r²SCAN single point (36 atoms, 16 k-points): 23 s on 4 vCPUs (Intel Xeon).", "r²SCAN single point (36 atoms, 60 k-points): 14 s on 16 vCPUs (Intel Xeon).", "r²SCAN single point with band energies, 3 runs (36 atoms, 16 k-points): from 11 s (bands at 25 k-points) to 16 s (bands at 70 k-points) on 16 vCPUs (Intel Xeon), summing to 39 s.", "r²SCAN+SOC single point with band energies (36 atoms, 16 k-points, with a search for the band edges over many further k-points): 29 s on 16 vCPUs (Intel Xeon).", "Together these used 34 vCPU-minutes.", "Of these, the runs added for a study of the band edges with spin–orbit coupling (methods run: r²SCAN, r²SCAN+SOC) used 23 vCPU-minutes.", "A calculation may also rest on runs that weren't added for it."]}}